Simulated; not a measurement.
{"formula": "SrCa3Zn4", "space_group": "P4/mmm", "property": "relaxed structure and formation energy", "method": {"name": "r²SCAN", "program": "dft", "known_error": "On alloys and other crystals with few anions or none in our tests, it missed measured formation enthalpies by 0.05 eV per atom and volumes by 1.5% on average. Its competing phases and elements may have used any of our builds. Put on one zero, their energies agreed within 0.13 meV per atom in nine of ten, but about one magnetic run in fifty ended in another state."}, "notes": ["A learned potential took the relaxation's first steps, and DFT finished it. No distortion of lower symmetry was looked for, except any that an order of spins or orbitals brings, so the crystal may be unstable against one.", "The hull is built from a list of measured and predicted phases of these elements, in the same method. Most of those were relaxed by a learned potential and then loosely by DFT, which in a few left the potential's cell as it was.", "The states at the Fermi level are averaged over about 0.1 eV.", "A label such as Ca1 counts that element's sites, in the structure's order.", "The formation energy is relative to fcc Sr (ferromagnetic in r²SCAN, unlike the real metal; the moments lower that metal by about 8 meV per Sr atom), fcc Ca and hcp Zn.", "Our list of phases has no other structure of this formula, so none was compared."], "values": {"formation_energy_eV_per_atom": -0.202, "energy_above_hull_meV_per_atom": 43, "cohesive_energy_eV_per_atom": 1.94, "band_gap_eV": 0.0, "states_at_fermi_level_per_eV_per_atom": 0.64, "unenhanced_sommerfeld_coefficient_mJ_per_K2_per_mol_of_atoms": 1.5, "density_g_per_cm3": 3.8, "volume_Å3_per_atom": 25.62, "magnetic_order": "none", "dimensions_of_bonding": 3, "is_polar": false, "nearest_neighbours_Å": {"Ca–Zn": 3.16, "Sr–Zn": 3.28}, "neighbours": {"Sr": "8 Zn at 3.28 Å and 6 Ca (2 at 3.68 and 4 at 3.73 Å)", "Ca1": "8 Zn at 3.16 Å and 2 Sr at 3.68 Å", "Ca2": "8 Zn at 3.28 Å, 2 Ca at 3.68 Å and 4 Sr at 3.73 Å", "Ca3": "8 Zn at 3.16 Å and 6 Ca (2 at 3.68 and 4 at 3.73 Å)", "Zn": "6 Ca (4 at 3.16 and 2 at 3.28 Å) and 2 Sr at 3.28 Å"}, "shortest_distances_of_other_pairs_Å": {"Zn–Zn": 3.46}, "lowest_mixture_of_other_formulas": [{"formula": "CaZn", "space_group": "Pnma", "share_of_atoms": 0.5, "formation_energy_eV_per_atom": -0.252, "structure_is_by_analogy": true}, {"formula": "CaZn2", "space_group": "Imma", "share_of_atoms": 0.375, "formation_energy_eV_per_atom": -0.318, "structure_is_from": "the Materials Project"}, {"formula": "Sr", "share_of_atoms": 0.125}], "energy_above_that_mixture_meV_per_atom": 43}, "structure": {"cell": {"a": 5.274, "c": 7.367}, "sites": [["Sr", "1a", 0, 0, 0], ["Ca", "1b", 0, 0, 0.5], ["Ca", "1c", 0.5, 0.5, 0], ["Ca", "1d", 0.5, 0.5, 0.5], ["Zn", "4i", 0, 0.5, 0.2648]], "relaxed_in": "r²SCAN", "before_relaxation": {"source": "a calculated one from the Alexandria database", "space_group": "P4/mmm", "cell": {"a": 5.335, "c": 7.331}, "sites": [["Sr", "1a", 0, 0, 0], ["Ca", "1b", 0, 0, 0.5], ["Ca", "1c", 0.5, 0.5, 0], ["Ca", "1d", 0.5, 0.5, 0.5], ["Zn", "4i", 0, 0.5, 0.2639]]}}, "notes_on_the_results": {"notes": ["The relaxed crystal is itself among the listed phases, one from Alexandria.", "No lower state came from starting with parallel or opposed spins."]}, "run_times": {"relaxation_and_ground_state": ["The learned potential PET-MAD, first guess at the structure, which DFT may not use (8 atoms): 15 s on 4 vCPUs (AMD EPYC).", "r²SCAN single point, 12 runs: from 8 s (8 atoms, 150 k-points, light settings) to 27 s (16 atoms, 100 k-points, spin-polarised, light settings) on 4 vCPUs (AMD EPYC), summing to 3.1 min.", "r²SCAN relaxation, 2 runs (8 atoms): 8 s (245 k-points, 5 steps) and 8 s (490 k-points, 4 steps) on 16 vCPUs (AMD EPYC).", "r²SCAN single point with band energies (8 atoms, 216 k-points, bands at 123 k-points): 10 s on 16 vCPUs (AMD EPYC).", "Together these used 20 vCPU-minutes."]}}